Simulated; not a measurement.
{"formula": "NH4GdP4O12", "space_group": "C2/c", "property": "refractive index and optical absorption", "method": {"name": "r²SCAN by independent particles, moved to HSE06's gap, without excitons, local fields, phonons or spin–orbit coupling", "program": "dft", "known_error": "We have no test on magnets, and in our tests on 54 other crystals with direct gaps over 1.2 eV, it missed the refractive index measured below the gap by 3% on average."}, "notes": ["In a magnet one shift for all transitions is crude, and those within an ion's own shell, which colour many such crystals, are missing. r²SCAN misplaces the f levels of Gd, so the transitions from or to them are unreliable.", "The onsets share the error of HSE06's gap. In our tests on 19 crystals other than halides to which it gave over 6 eV, HSE06 missed the measured gap, mostly an edge of absorption, by 0.65 eV on average, and was usually too narrow.", "Coordinates of k are in the reciprocal axes of the conventional cell.", "The remaining notes are on the crystal's structure and ground state.", "The gap in r²SCAN is typically 20 to 30% too narrow, by our tests.", "r²SCAN can choose the wrong magnetic order, or give one to a crystal that really has none."], "caution": "The crystal's structure or ground state is in some doubt; see the notes after the results.", "structure": {"cell": {"a": 7.851, "b": 12.494, "c": 10.505, "beta": 110.31}, "sites": [["N", "4e", 0, 0.1804, 0.25], ["H", "8f", 0.0574, 0.1306, 0.3321], ["H", "8f", 0.0985, 0.2271, 0.2344], ["Gd", "4e", 0, 0.8801, 0.25], ["P", "8f", 0.0403, 0.3297, 0.9974], ["P", "8f", 0.2172, 0.4784, 0.437], ["O", "8f", 0.0559, 0.2441, 0.5998], ["O", "8f", 0.0689, 0.4281, 0.9104], ["O", "8f", 0.1001, 0.3737, 0.4347], ["O", "8f", 0.1453, 0.0079, 0.424], ["O", "8f", 0.2087, 0.3021, 0.1128], ["O", "8f", 0.2238, 0.0283, 0.682]], "relaxed_in": "r²SCAN", "starting_structure": "a measured one from the Crystallography Open Database"}, "values": {"refractive_index_at_long_wavelengths": 1.58, "electronic_permittivity": 2.5, "refractive_index_at_589_nm": 1.59, "refractive_index_at_589_nm_by_polarisation": {"at 5° from a": 1.58, "along b": 1.58, "nearly perpendicular to the ab plane": 1.61}, "birefringence_at_long_wavelengths": 0.023, "birefringence_at_589_nm": 0.024, "abbe_number": 95, "onset_of_direct_absorption_at_1_per_μm_eV": 7.59, "onset_above_band_gap_eV": 0.06, "onset_of_direct_absorption_at_10_per_μm_eV": 9.83, "direct_absorption_at_589_nm_per_μm": 0, "efficiency_of_an_ideal_solar_cell_0.5_μm_thick_by_direct_absorption_percent": 0.0}, "ground_state": {"method": "r²SCAN", "program": "dft", "energy_above_hull_meV_per_atom": 0, "magnetic_order": "ferromagnetic", "kind_of_order_is_decided_in_this_method": false}, "notes_on_the_results": {"notes": ["Every transition is moved up by 2.39 eV, which makes the least direct gap 7.52 eV, as in HSE06. That is also its band gap.", "The transition across r²SCAN's least direct gap, at the zone-boundary point k = (0.5, 0.5, 0), is weak: its Kane energy 2|p|²/m is 0.01 eV, as a mean over polarisations. That is summed over the 6 transitions within about 0.03 eV of the lowest. The first transition at that point whose mean Kane energy is 1 eV or more lies 2.95 eV higher.", "The polarisations' onsets lie close together: their spread, from where one reaches 1 per μm to where all do, is 0.07 eV.", "Up to 15 eV, the mean ε₂, smoothed, has a peak of 3.3 at 12.7 eV.", "The remaining notes are on the crystal's structure and ground state.", "The magnetic order is undecided, since the lowest states are too close to rank with confidence."]}, "run_times": {"this_property": ["HSE06 single point with band energies (44 atoms, 12 k-points, bands at 6 k-points, spin-polarised): 66 s on 16 vCPUs (AMD EPYC).", "r²SCAN single point with independent-particle optics, 2 runs (44 atoms, 100 k-points, spin-polarised): 2.0 min (1 k-point for the optics, 99 empty bands) and 15 min (137 empty bands) on 16 vCPUs (AMD EPYC).", "Together these used 4.7 vCPU-hours."]}}